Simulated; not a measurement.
{"formula": "Na2LiMnCl6", "space_group": "P1", "property": "magnetic ground state among collinear orders", "method": {"name": "r²SCAN+U (U = 1.7 eV on Mn)", "program": "dft", "known_error": "On oxides and halides with a U in our tests, it told rightly whether a magnet has a net moment or is an antiferromagnet in 158 of 184, missed measured ordered moments by 0.3 μB on average, and gave an order to 10 of 11 that really have none. Its competing phases and elements may have used any of our builds. Put on one zero, their energies agreed within 0.13 meV per atom in nine of ten, but about one magnetic run in fifty ended in another state."}, "notes": ["The moments are spins alone, and a site's is that within a sphere whose radius is about 0.4 of its atom's shortest bond.", "A label such as Cl1 counts that element's sites, in the structure's order.", "In our tests on five chlorides and bromides, the gap in r²SCAN with a U was up to 1.5 eV too narrow."], "caution": "Some of these results are doubtful; see the notes after them.", "structure": {"cell": {"a": 6.539, "b": 6.736, "c": 6.807, "alpha": 63.45, "beta": 63.41, "gamma": 61.77}, "sites": [["Na", "1a", 0, 0, 0], ["Na", "1a", 0.4796, 0.4629, 0.5337], ["Li", "1a", 0.2398, 0.1918, 0.3528], ["Mn", "1a", 0.6894, 0.6775, 0.9172], ["Cl", "1a", 0.0267, 0.7903, 0.699], ["Cl", "1a", 0.342, 0.5676, 0.1487], ["Cl", "1a", 0.4245, 0.043, 0.6604], ["Cl", "1a", 0.5807, 0.8918, 0.1628], ["Cl", "1a", 0.8057, 0.4459, 0.6937], ["Cl", "1a", 0.9245, 0.3083, 0.1988]], "relaxed_in": "r²SCAN+U (U = 1.7 eV on Mn)", "starting_structure": "a calculated one from the Alexandria database"}, "values": {"magnetic_order": "ferromagnetic", "kind_of_order_is_decided_in_this_method": false, "net_moment_μB_per_formula_unit": 4.0, "magnetisation_T": 0.21, "site_moments_μB": {"Mn": 3.8, "Cl1": -0.05, "Cl2": -0.04, "Cl4": -0.04, "Cl5": -0.05, "Cl6": 0.03}, "list_of_orders": [{"order": "parallel spins", "energy_meV_per_magnetic_atom": 0}, {"order": "spins opposed in all of the Mn–Mn pairs at 6.54 Å, none at 6.74 Å and half at 6.81 Å", "energy_meV_per_magnetic_atom": 0.6}, {"order": "spins opposed in none of the Mn–Mn pairs at 6.54 Å, all at 6.74 Å and half at 6.81 Å", "energy_meV_per_magnetic_atom": 0.9}, {"order": "spins opposed in all of the Mn–Mn pairs at 6.54 Å, all at 6.74 Å and half at 6.81 Å", "energy_meV_per_magnetic_atom": 1.1}]}, "ground_state": {"method": "r²SCAN+U", "program": "dft", "energy_above_hull_meV_per_atom": 32}, "notes_on_the_results": {"notes": ["By their coarse meshes of k-points, the list's energies can be several meV off.", "The magnetic order is undecided, since the lowest states are too close to rank with confidence. One of them has opposed spins and no net moment, and the values are for another.", "This is the lowest state found from eight collinear starts. The list's distances and energies, per Mn, are from rougher runs with fewer k-points, on the structure relaxed from parallel spins. With the full k-points, and relaxed only where that promised a gain, the best other state lies 0.6 meV per Mn higher. The gap depends on the order: in r²SCAN+U and on the same k-points, another state, with opposed spins and no net moment, has a gap that is 0.09 eV wider. In the rougher runs, an opposed order at +1.7 meV per Mn has a gap in r²SCAN+U that is 0.18 eV wider than parallel spins'. The list leaves out further states, from +1.2 up.", "The electrons with a U may settle in several states, and this is the lowest that a search found in this cell."]}}